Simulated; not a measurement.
{"material": "amorphous SiO₂/largely crystalline HfO₂ with an oxide layer of 50% Po and 50% Zr", "family": "dipole layers between amorphous silica and largely crystalline hafnia", "design": {"dopant": "Zr", "codopant": "Po", "share": 50}, "added_cations_1e14_per_cm2": {"Po": 3.63, "Zr": 3.63}, "method": "Learned potentials made this structure. NEP89 quenched the two films, and PET-MAD relaxed them, and then, with every mass set to 25 u, melted the middle of the stack at 5000 K, held it at 3200 K for 4.5 ps, cooled it to 1400 K in 9 ps and then to 100 K, and relaxed it. r²SCAN at 500 eV (PAW, Γ point, dipole correction) then relaxed it for up to 12 steps, towards 0.12 eV/Å. Atoms tagged 0 stayed where the potentials put them, and those tagged 2 moved as one body. The undoped stacks' and crystalline oxides' values were calculated beforehand in the DFT code, with the same PAW files. A threshold shift is the vacuum step of a blank, which is the same stack with a layer of HfO₂, less this stack's.", "check_against_measurements": "This method missed its check: for six elements, differences between mean shifts were 0.32 V off, where 0.25 was allowed and predicting no change gives 0.44. That supports a large change's direction, and not its size. The other quantities are unchecked. No measured shift was compared for Po. No measured shift was compared for Zr.", "limits": "There is no silicon channel, gate metal or fixed charge, and the layer was put at the interface by hand. The potentials have no explicit long-range electrostatics. PET-MAD's energies favour large dipoles more than r²SCAN's do, so it probably exaggerates differences between layers. The slab's free faces can set its gap. The melt's height is fixed by an assumed volume for each oxide, which the added thickness mostly repeats.", "note": "This is one small glass. Its step scatters from glass to glass by 0.6 to 1.2 V, depending on the layer, so only the mean of many is a prediction. A state's shares are as the DFT code divides it among the atoms, and another division would give other shares.", "zero_of_the_shifts": "The blank only adds HfO₂ to HfO₂, which should shift nothing, yet its vacuum step lies 0.26 ± 0.05 V from that of the stack with no layer, for an unknown cause. So the zero of these shifts is unsure by about that much, and those from the blank were mostly more negative than the measured ones.", "threshold_shift_of_all_cells_V": {"mean": -0.656, "standard_error": 0.065, "cells": 125, "mean_from_the_stack_with_no_layer": -0.385}, "r2SCAN": {"vacuum_step_hafnia_less_silica_eV": -0.184, "slab_gap_eV": 2.722, "highest_filled_state_shares": {"Si": 0.0, "O": 0.96, "Hf": 0.04, "Zr": 0.0, "Po": 0.0}, "lowest_empty_state_shares": {"Si": 0.02, "O": 0.45, "Hf": 0.05, "Zr": 0.06, "Po": 0.41}, "threshold_shift_V": -1.668, "largest_force_left_eV_per_angstrom": 0.117, "dopants": {"Po": {"effective_coordination_number": 3.79, "oxygen_bond_angstrom": 2.082, "share_of_its_oxygens_on_Si": 0.44, "share_of_its_oxygens_on_Hf": 0.38}, "Zr": {"effective_coordination_number": 5.37, "oxygen_bond_angstrom": 2.083, "share_of_its_oxygens_on_Si": 0.15, "share_of_its_oxygens_on_Hf": 0.65}}, "Si_O_Si_bridges": 42, "oxygens_on_one_Si": 12, "O_O_bonds": 0}, "structure_from_the_learned_potentials": {"cell_angstrom": [10.5, 10.5, 29.0], "elements": "Si Si Si O O O O O Si O O O O O O O O O Si O Si O O O Si O O O O O Si O Si O O Si Si O Si Si Si O O O Si O O O Si O O Si O Si Si O O O O O O O O Si O O O Si Si O Si Si Hf O O Hf Hf O Hf O O O O O O Hf O Hf O Hf Hf O O Hf Hf O O O O Hf O O Hf O O O O Hf Hf Hf O Hf O O O O O Hf O O O O O Hf O Hf Hf O Hf O O O Hf O Hf O O O O O Hf O O O O Zr O Zr O O O O O Po O O O Po O Po O O Po O Zr O Zr O", "tags": "101000110010010110110100101010110101100011110110011011010001100101011000122122212221121222221212122211121121112211112121112121221111222221211121111111111111111111111111", "positions_angstrom": [[6.415, 9.26, 10.266], [5.356, 6.507, 5.704], [5.653, 1.318, 8.946], [4.18, 5.397, 5.543], [1.628, 4.806, 5.472], [1.114, 8.47, 7.638], [4.887, 1.554, 10.348], [5.319, 3.642, 12.15], [8.049, 5.33, 5.916], [6.78, 2.412, 8.369], [8.174, 0.539, 12.238], [6.089, 2.103, 5.852], [2.906, 4.525, 7.767], [1.981, 3.052, 11.944], [0.042, 10.028, 5.84], [4.271, 1.147, 12.979], [8.962, 5.166, 9.623], [6.75, 5.894, 5.111], [3.085, 5.524, 9.021], [7.771, 8.61, 10.841], [1.043, 8.726, 6.046], [5.534, 8.06, 9.593], [2.514, 9.02, 5.487], [9.442, 9.755, 8.172], [10.328, 2.203, 9.073], [4.476, 9.098, 7.39], [5.558, 9.809, 11.532], [7.927, 3.803, 6.424], [9.992, 2.45, 12.55], [8.487, 1.21, 6.621], [8.049, 3.824, 9.709], [0.79, 3.273, 9.762], [0.017, 8.71, 8.796], [0.406, 5.117, 12.056], [3.513, 2.834, 5.83], [1.024, 2.028, 12.824], [8.988, 1.721, 11.529], [0.571, 7.324, 5.386], [4.574, 1.642, 6.204], [4.758, 7.742, 8.224], [4.028, 0.257, 16.362], [9.839, 1.174, 10.245], [6.52, 10.444, 9.152], [5.116, 5.366, 17.922], [0.358, 5.767, 5.825], [9.003, 2.999, 8.62], [0.74, 9.297, 10.164], [5.62, 6.753, 7.287], [9.351, 6.058, 8.35], [1.871, 5.462, 10.078], [5.769, 6.189, 11.874], [4.083, 9.208, 5.81], [4.27, 5.125, 10.035], [1.245, 4.248, 10.994], [9.804, 0.37, 7.044], [9.728, 7.394, 9.154], [4.896, 7.964, 5.085], [0.142, 5.61, 7.445], [4.504, 1.344, 7.808], [2.999, 5.853, 12.961], [6.596, 4.504, 9.879], [0.369, 1.413, 7.748], [4.37, 0.25, 5.386], [5.516, 4.797, 11.044], [9.456, 5.36, 5.089], [9.701, 7.262, 13.834], [3.315, 7.041, 8.391], [1.62, 9.645, 11.507], [4.431, 0.507, 11.528], [8.207, 6.273, 7.236], [3.06, 4.377, 6.144], [7.349, 2.369, 6.833], [6.193, 7.421, 18.376], [10.002, 5.101, 23.859], [6.506, 7.908, 23.914], [8.903, 9.08, 18.027], [1.256, 9.059, 23.483], [10.004, 10.351, 23.86], [8.253, 3.809, 23.488], [8.556, 4.329, 15.71], [1.254, 7.59, 22.093], [1.253, 5.065, 21.901], [3.003, 5.102, 23.854], [7.512, 9.061, 13.963], [6.208, 2.712, 14.941], [3.004, 1.226, 22.384], [3.591, 1.73, 15.816], [8.256, 9.058, 23.488], [6.501, 2.659, 23.915], [6.503, 1.222, 22.39], [1.254, 3.81, 23.482], [8.252, 2.338, 22.101], [3.233, 5.98, 20.296], [3.005, 6.476, 22.384], [8.273, 5.374, 19.662], [4.762, 10.315, 21.902], [4.888, 7.518, 16.688], [3.005, 7.912, 23.91], [4.76, 5.066, 21.903], [4.754, 3.809, 23.485], [6.848, 3.795, 19.945], [7.678, 5.82, 17.717], [1.028, 0.444, 19.582], [8.255, 7.588, 22.098], [8.207, 0.521, 17.907], [2.061, 6.71, 17.997], [8.253, 5.062, 21.904], [1.502, 8.254, 16.932], [9.081, 6.363, 15.509], [2.894, 2.622, 17.808], [4.757, 7.59, 22.096], [10.002, 1.223, 22.387], [2.859, 9.632, 16.392], [9.215, 3.76, 18.996], [1.663, 3.778, 18.997], [6.993, 2.753, 17.431], [8.253, 10.313, 21.905], [8.05, 2.186, 19.303], [6.504, 5.1, 23.862], [9.829, 1.237, 20.182], [4.282, 0.731, 17.908], [8.989, 1.62, 15.358], [1.252, 10.315, 21.9], [6.605, 4.584, 16.386], [10.007, 7.911, 23.911], [4.824, 0.183, 19.765], [4.758, 9.059, 23.485], [1.252, 2.338, 22.093], [1.432, 5.512, 19.662], [2.922, 0.778, 20.262], [6.506, 1.118, 20.234], [10.075, 6.194, 20.211], [6.506, 6.473, 22.388], [4.755, 2.34, 22.095], [10.003, 6.474, 22.386], [6.505, 10.349, 23.863], [3.006, 10.352, 23.853], [3.108, 10.143, 11.055], [3.002, 2.662, 23.908], [5.188, 8.867, 19.247], [4.979, 4.646, 19.867], [5.522, 10.356, 15.754], [10.004, 2.661, 23.912], [8.064, 7.944, 19.267], [4.628, 8.042, 13.862], [6.082, 8.252, 15.209], [0.232, 5.127, 14.94], [3.507, 5.889, 16.373], [0.482, 9.293, 18.567], [9.978, 7.848, 16.654], [2.054, 7.066, 15.365], [8.026, 2.899, 11.032], [2.613, 4.149, 16.543], [4.059, 7.344, 12.106], [4.232, 2.985, 19.218], [1.351, 1.364, 17.906], [4.915, 4.928, 15.281], [4.405, 3.046, 13.973], [6.365, 6.292, 20.177], [10.364, 3.16, 15.802], [1.631, 8.289, 12.42], [1.093, 0.431, 12.403], [8.856, 9.092, 12.536], [7.122, 6.414, 15.185], [1.074, 6.382, 13.468], [7.304, 8.592, 16.898], [7.213, 1.267, 16.128], [1.219, 2.327, 14.4]]}, "structure_after_r2SCAN": {"cell_angstrom": [10.5, 10.5, 29.0], "elements": "Si Si Si O O O O O Si O O O O O O O O O Si O Si O O O Si O O O O O Si O Si O O Si Si O Si Si Si O O O Si O O O Si O O Si O Si Si O O O O O O O O Si O O O Si Si O Si Si Hf O O Hf Hf O Hf O O O O O O Hf O Hf O Hf Hf O O Hf Hf O O O O Hf O O Hf O O O O Hf Hf Hf O Hf O O O O O Hf O O O O O Hf O Hf Hf O Hf O O O Hf O Hf O O O O O Hf O O O O Zr O Zr O O O O O Po O O O Po O Po O O Po O Zr O Zr O", "tags": "101000110010010110110100101010110101100011110110011011010001100101011000122122212221121222221212122211121121112211112121112121221111222221211121111111111111111111111111", "positions_angstrom": [[6.435, 9.258, 10.256], [5.356, 6.507, 5.704], [5.671, 1.306, 8.927], [4.18, 5.397, 5.543], [1.628, 4.806, 5.472], [1.114, 8.47, 7.638], [4.899, 1.549, 10.314], [5.349, 3.643, 12.012], [8.049, 5.33, 5.916], [6.78, 2.412, 8.369], [8.172, 0.58, 12.176], [6.089, 2.103, 5.852], [2.906, 4.525, 7.767], [2.022, 3.04, 11.876], [0.042, 10.028, 5.84], [4.215, 1.164, 12.893], [9.011, 5.185, 9.646], [6.75, 5.894, 5.111], [3.079, 5.53, 9.003], [7.779, 8.598, 10.848], [1.043, 8.726, 6.046], [5.54, 8.062, 9.584], [2.514, 9.02, 5.487], [9.442, 9.755, 8.172], [10.328, 2.229, 9.048], [4.476, 9.098, 7.39], [5.566, 9.815, 11.504], [7.927, 3.803, 6.424], [10.027, 2.472, 12.49], [8.487, 1.21, 6.621], [8.076, 3.865, 9.698], [0.812, 3.285, 9.716], [0.017, 8.71, 8.796], [0.394, 5.076, 12.022], [3.513, 2.834, 5.83], [1.053, 2.043, 12.781], [8.983, 1.767, 11.5], [0.571, 7.324, 5.386], [4.574, 1.642, 6.204], [4.758, 7.742, 8.224], [4.077, 0.269, 16.032], [9.818, 1.207, 10.209], [6.54, 10.433, 9.13], [5.312, 5.382, 17.58], [0.358, 5.767, 5.825], [9.008, 3.039, 8.598], [0.719, 9.327, 10.146], [5.62, 6.753, 7.287], [9.351, 6.058, 8.35], [1.873, 5.477, 10.062], [5.77, 6.209, 11.786], [4.083, 9.208, 5.81], [4.287, 5.143, 9.977], [1.261, 4.242, 10.963], [9.804, 0.37, 7.044], [9.725, 7.401, 9.148], [4.896, 7.964, 5.085], [0.142, 5.61, 7.445], [4.504, 1.344, 7.808], [2.987, 5.788, 12.814], [6.624, 4.552, 9.768], [0.369, 1.413, 7.748], [4.37, 0.25, 5.386], [5.555, 4.817, 10.952], [9.456, 5.36, 5.089], [9.685, 7.308, 13.624], [3.315, 7.041, 8.391], [1.642, 9.667, 11.46], [4.429, 0.496, 11.474], [8.207, 6.273, 7.236], [3.06, 4.377, 6.144], [7.349, 2.369, 6.833], [6.348, 7.463, 18.09], [10.192, 5.106, 23.495], [6.695, 7.913, 23.551], [9.029, 9.127, 17.718], [1.445, 9.064, 23.12], [10.194, 10.356, 23.496], [8.442, 3.813, 23.124], [8.569, 4.335, 15.308], [1.444, 7.594, 21.729], [1.442, 5.07, 21.537], [3.192, 5.106, 23.491], [7.65, 9.223, 13.939], [6.214, 2.733, 14.699], [3.194, 1.23, 22.021], [3.678, 1.776, 15.544], [8.445, 9.063, 23.124], [6.69, 2.663, 23.552], [6.692, 1.227, 22.026], [1.443, 3.814, 23.119], [8.441, 2.342, 21.738], [3.44, 5.959, 19.914], [3.194, 6.48, 22.021], [8.466, 5.355, 19.277], [4.952, 10.319, 21.538], [4.957, 7.58, 16.455], [3.194, 7.916, 23.546], [4.949, 5.07, 21.539], [4.944, 3.814, 23.121], [7.063, 3.803, 19.595], [7.896, 5.87, 17.307], [1.184, 0.469, 19.261], [8.444, 7.593, 21.735], [8.268, 0.531, 17.561], [2.17, 6.74, 17.705], [8.442, 5.067, 21.541], [1.587, 8.298, 16.663], [9.034, 6.41, 15.366], [3.023, 2.612, 17.538], [4.946, 7.594, 21.733], [10.191, 1.228, 22.024], [2.888, 9.678, 15.997], [9.363, 3.761, 18.446], [1.821, 3.743, 18.745], [7.088, 2.755, 17.098], [8.443, 10.318, 21.541], [8.206, 2.181, 18.942], [6.693, 5.104, 23.498], [9.981, 1.271, 19.81], [4.336, 0.674, 17.584], [9.08, 1.659, 15.128], [1.442, 10.319, 21.537], [6.644, 4.558, 16.044], [10.196, 7.916, 23.547], [4.985, 0.232, 19.434], [4.947, 9.064, 23.122], [1.441, 2.343, 21.73], [1.613, 5.496, 19.361], [3.082, 0.859, 19.892], [6.682, 1.134, 19.866], [10.244, 6.171, 19.834], [6.695, 6.478, 22.025], [4.944, 2.344, 21.732], [10.193, 6.479, 22.023], [6.694, 10.354, 23.5], [3.195, 10.356, 23.49], [3.119, 10.135, 10.963], [3.191, 2.666, 23.545], [5.366, 8.911, 18.946], [5.169, 4.632, 19.529], [5.568, 10.363, 15.441], [10.194, 2.666, 23.548], [8.226, 7.971, 18.95], [4.619, 8.062, 13.642], [6.112, 8.264, 14.953], [0.27, 5.266, 14.937], [3.594, 5.936, 16.136], [0.608, 9.319, 18.275], [10.094, 7.948, 16.335], [2.175, 7.1, 15.116], [8.031, 2.962, 11.025], [2.759, 4.178, 16.309], [4.027, 7.267, 11.965], [4.485, 2.968, 18.822], [1.436, 1.385, 17.566], [4.954, 4.97, 14.961], [4.382, 3.094, 13.806], [6.562, 6.274, 19.805], [10.33, 3.214, 15.692], [1.66, 8.299, 12.336], [1.112, 0.439, 12.369], [8.914, 9.148, 12.47], [7.114, 6.434, 14.855], [1.063, 6.408, 13.385], [7.429, 8.563, 16.593], [7.266, 1.26, 15.801], [1.252, 2.403, 14.337]]}, "run_times": ["melt and quench of 2 cells with the learned potential PET-MAD, 64 runs (168 atoms): 2,238 to 5,325 s each on 4 vCPUs (AMD EPYC, Intel Xeon).", "r²SCAN relaxation, 127 runs (168 atoms): 553 to 5,381 s each on 16 vCPUs (AMD EPYC, Intel Xeon).", "HSE06 single point, 4 runs (168 atoms): 785 to 1,457 s each on 16 vCPUs (AMD EPYC, Intel Xeon)."]}